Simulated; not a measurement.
{"formula": "La5Cu2", "space_group": "C2/c", "property": "orbital make-up of the electronic states", "method": {"name": "r²SCAN, with Löwdin's projections of the states", "program": "our DFT code", "known_error": "In our tests on 61 crystals, our DFT code and VASP agreed within 0.05 eV on a centre and 1 point on a share nine times in ten, but another choice of orbitals often changes a share by 10 to 60% of itself, and typically moves a centre by 0.1 eV, or by 0.3 for an early metal's d and 0.7 for a metal's p."}, "notes": ["Our DFT code projects the states on free atoms' orbitals, made orthogonal by Löwdin's method, and our own script averages over energy, so counts and shares are approximate.", "A shell's centre is the mean energy of the middle 80% of its filled states, over all its element's atoms, and its marks are the means around their 10% and 90% points. Its count includes its share of the bonds, so a formally empty shell has one too.", "Energies are from the Fermi level, and states are counted down to −12 eV, or −17 for La 5d. A shell may have gaps between its marks, so its centre is a mean and needn't be a level. Weight in a distant band can pull a mark far out, and the centre too.", "Densities of states are of both spins, and are converged to about 5%, except beside narrow peaks and in dips. Those at the Fermi level are averaged over about 0.1 eV, so beside a steep edge they take in its tail.", "The rest of the states lies in shells that aren't named, such as most elements' outer s, or in no orbital, as between the atoms. Most metals' empty p shells aren't projected on, so their neighbours' counts and shares take in part of that weight.", "The d shell of La is wide enough to take in part of the neighbours' states, so its weight in the filled states and at the Fermi level can be too high.", "The f shell of La is empty in the free atom, so its count is mixed in from other states, and its weight in the filled states and at the Fermi level depends much on the projection."], "values": {"filled_shells": {"La 5d": {"electrons_per_atom": 2.3, "centre_eV": -1.22, "lower_mark_eV": -3.4, "upper_mark_eV": -0.2}, "La 4f": {"electrons_per_atom": 0.1, "centre_eV": -1.07, "lower_mark_eV": -3.4, "upper_mark_eV": -0.1}, "Cu 3d": {"electrons_per_atom": 9.6, "centre_eV": -3.36, "lower_mark_eV": -3.5, "upper_mark_eV": -3.2}}, "states_at_the_fermi_level_per_eV_per_atom": 1.03, "mean_states_per_eV_per_atom_in_ranges_from_the_fermi_level": {"−1.5 to 0 eV": 1.03, "−0.3 to 0 eV": 1.01, "0 to 0.3 eV": 1.02, "0 to 1.5 eV": 1.53}, "shares_at_the_fermi_level_percent": {"La 5d": 74, "La 4f": 8, "Cu 3d": 2, "the rest": 16}, "states_at_the_fermi_level_per_eV_per_atom_of_its_element": {"La 5d": 1.06, "La 4f": 0.11, "Cu 3d": 0.09}}, "structure": {"cell": {"a": 17.628, "b": 6.851, "c": 7.118, "beta": 95.84}, "sites": [["La", "4e", 0, 0.0512, 0.25], ["La", "8f", 0.0918, 0.3918, 0.9594], ["La", "8f", 0.22, 0.063, 0.3071], ["Cu", "8f", 0.11, 0.1971, 0.567]], "relaxed_in": "r²SCAN", "starting_structure": "a calculated one from the Alexandria database"}, "ground_state": {"method": "r²SCAN", "program": "our DFT code", "energy_above_hull_meV_per_atom": 25, "magnetic_order": "none"}, "notes_on_the_results": {"notes": ["Within 1.5 eV of the Fermi level the density of states, per eV and atom and averaged over about 0.1 eV, is highest (2.48) at the upper end of that range. Within 1.5 eV of the Fermi level it is lowest (0.70) at −1.10 eV."]}, "run_times": {"this_property": ["Our DFT code, r²SCAN single point with density of states (14 atoms, 180 k-points, 1,210-point k-mesh for the density of states): 2.0 min on 16 vCPUs (AMD EPYC)."]}}